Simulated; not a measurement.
{"formula": "Cd3SeS2", "space_group": "Fdd2", "property": "point defect", "of": {"defect": "interstitial S"}, "method": {"name": "HSE06 supercell at one k-point, with the atoms held where r²SCAN+rVV10 left them after a search in PBEsol, and corrected for its size", "program": "VASP 6.6.1, with our DFT code for the band gap and the permittivities, and pydefect 0.10.1 for the correction"}, "notes": ["Charges from +2 to −2 were calculated, in a supercell of 72 atoms whose images lie 11.9 Å apart. There, at one mean-value k-point, away from Γ, VASP relaxed 18 defect structures with PBEsol, and then, with r²SCAN+rVV10, the best at each charge that the defect held. A relaxation stops, often at its first step in the second functional, once it is predicted to gain under 4 meV more in the first or 8 meV in the second, and that gain is counted. One that runs out of steps may have up to 50 meV left. The size correction (after Kumagai and Oba) uses a static permittivity of 9.3.", "Each charge's spin was chosen at a k-point that splits degenerate levels, and in PBEsol unless another came close there, so a higher one may be the true one. Only its likeliest places were calculated, so a lower one may have been missed. Only the nearest neighbours are listed, so longer bonds may be left out.", "The remaining notes are on the crystal's structure and ground state.", "The gap in r²SCAN+rVV10 is typically 20 to 30% too narrow, by our tests."], "values": {"host_band_gap_eV": 1.89, "stable_charges": [1, 0], "transition_levels": [{"charges": "+1/0", "above_valence_band_eV": 0.39, "below_conduction_band_eV": 1.51}]}, "structure": {"cell": {"a": 8.391, "b": 25.18, "c": 11.857}, "sites": [["Cd", "16b", 0.0003, 0.2462, 0], ["Cd", "16b", 0.007, 0.0815, 0.5045], ["Cd", "16b", 0.0073, 0.4174, 0.5066], ["Se", "16b", 0.0007, 0.3317, 0.1283], ["S", "8a", 0, 0, 0.1292], ["S", "8a", 0, 0, 0.6293], ["S", "16b", 0.0004, 0.1656, 0.1284]], "relaxed_in": "r²SCAN+rVV10", "starting_structure": "a calculated one from the Alexandria database"}, "ground_state": {"method": "r²SCAN+rVV10", "program": "our DFT code", "energy_above_hull_meV_per_atom": 5, "magnetic_order": "none"}, "notes_on_the_results": {"notes": ["VASP then ran HSE06 on three of the defect's structures and on the perfect cell, with the atoms held. Those are the states that were stable in r²SCAN or might become so, and the hybrid hasn't tested any other charge. The valence-band top is the perfect cell's highest level, moved by r²SCAN's step from its k-point to the true top, and the gap of 1.9 eV is HSE06's by our DFT code.", "As the Fermi level rises through the gap, the defect's charge goes from +1 to 0. (+1/0) lies 0.39 eV above the valence-band top and 1.51 eV below the conduction-band bottom. No negative state was found to be stable in the gap.", "Counting from the valence-band top, the study from r²SCAN+rVV10's energies, in the same gap, has (+1/0) at 0.42 eV.", "At a charge of 0, it has 1 S at 2.08 Å and 2 Cd at 2.51 to 2.54 Å, and one S atom has moved 1.1 Å away from it. At a charge of +1, with one unpaired electron and 78% of the atoms' spin on two S, it has 1 S at 2.00 Å, and one S atom has moved 1.0 Å away from it."], "on_the_method": {"known_error": "This sort of defect wasn't checked systematically, but donors' levels deeper than 0.1 eV were 0.3 eV from measured ones on average, and anion vacancies' 0.5 eV."}}, "run_times": {"this_property": ["Our DFT code, r²SCAN single point (24 atoms, 25 k-points): 76 s on 4 vCPUs (AMD EPYC).", "Our DFT code, r²SCAN single point (24 atoms, 75 k-points): 25 s on 16 vCPUs (AMD EPYC).", "Our DFT code, r²SCAN single point with band energies (24 atoms, 25 k-points, bands at 33 k-points): 31 s on 16 vCPUs (AMD EPYC).", "Our DFT code, r²SCAN single point with band energies (24 atoms, 25 k-points, bands at 4 k-points): 43 s on 4 vCPUs (AMD EPYC).", "Our DFT code, HSE06 single point (24 atoms, 32 k-points): 5.1 min on 32 vCPUs (AMD EPYC).", "Our DFT code, r²SCAN single point with band energies (24 atoms, 32 k-points, bands at 4 k-points): 32 s on 4 vCPUs (AMD EPYC).", "Our DFT code, r²SCAN DFPT Γ-point phonons, permittivity and Born charges with their ground state (24 atoms, 48 k-points, 160-point k-mesh for the density and further k-points of its own for the field's response): 8.0 min on 16 vCPUs (AMD EPYC).", "pydefect, finite-size charge corrections, 20 runs: 2 to 3 s each on 4 vCPUs (AMD EPYC), summing to 43 s.", "Its runs, timed or not, include those on the perfect crystal, and the semilocal search for the defect's structures."]}}